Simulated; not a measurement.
{"material": "amorphous Si₀.₆La₀.₄O₁.₈ on GaN", "family": "amorphous insulators on GaN and silicon carbide", "design": {"channel": "GaN", "host": "Si", "guest": "La", "share": 0.4, "nitrogen": 0}, "what": "one periodic stack of amorphous Si₀.₆La₀.₄O₁.₈ and GaN(0001), with two interfaces", "formula": "Ga120La16H18N120O81Si24", "method": "Quenched from the melt with the learned potential PET-MAD, and partly relaxed in r²SCAN with the channel's inner planes held. The barriers use this stack's line-up, HSE06 edges for the channel, and dielectric-dependent PBE0 edges for the vibrating glass. The channel is two mirrored halves, whose backs are capped with hydrogen and face each other across a gap.", "check_against_measurements": {"summary": "Barriers for holes were compared with 18 photoemission values from three groups, mostly of simple oxides on GaN. A change of insulator within one group's values was 0.63 eV off, against 1.03 eV for predicting no change, but among the metal oxides alone it was hardly better than predicting no change. Barriers for electrons failed the same check (1.6 eV off, no better than no change), and oxynitrides, the interface's own dipole and the other properties are unchecked.", "properties": {"barrier for holes": {"bar": "missed, with an error in a change of 0.63 eV, where 0.5 was allowed and predicting no change gives 1.03", "least_change_taken_as_resolved": "0.65 eV"}}, "failed": {"barrier for electrons": "an error in a change of 1.63 eV, against a bar of 0.50 and 1.60 for predicting no change"}}, "known_limit": "Against 12 measured cases on GaN and SiC, ten of this method's conduction edges were within about 0.8 eV, as often high as low. MgO's was about 3 eV too low, and that of an oxide of Al and Ti 1.5 eV too high. So a change in the barrier for electrons between insulators was no better than predicting none.", "caveats": ["By our own rule, a cell is partly crystallised if its cations' strongest Bragg peak is over half a perfect crystal's. Glassy ones have 0.15 to 0.4 of it, and some lie between.", "The hybrid's gaps of these glasses can miss those of real films by about 2 eV either way. Silica's is 9.9 eV against a measured 8.9 (Afanas'ev and Stesmans, 2000), and MgO's barriers on GaN are 2.3 eV for holes and 0.1 for electrons, against a measured 1.2 and 2.8 (Supardan and colleagues, 2019)."], "against_photoemission": "This very pair wasn't compared. In the check's SiO₂ on GaN, the barrier for holes is within 0.1 eV of the median of 2 series of measurements (whose values span 1.2 eV). This design may miss by another amount.", "quench_ps": 13.8, "partly_crystallised": false, "strongest_bragg_peak_of_the_cations": 0.175, "barriers_ev": {"electrons": 2.891, "holes": 1.309}, "r2scan_gap_at_one_k_point_ev": 2.37, "largest_force_left_ev_angstrom": 0.318, "structure_from_learned_potential": {"lattice_angstrom": [[9.567, 5.524, 0.0], [-9.567, 5.524, 0.0], [0.0, 0.0, 47.978]], "sites_fractional": [["Ga", 0.9984, 0.4971, 0.5829], ["Ga", 0.1645, 0.8321, 0.5842], ["Ga", 0.9991, 0.0028, 0.5832], ["Ga", 0.1618, 0.3303, 0.5829], ["Ga", 0.329, 0.6575, 0.5865], ["Ga", 0.3303, 0.1657, 0.5836], ["Ga", 0.4954, 0.4966, 0.5844], ["Ga", 0.667, 0.8306, 0.5862], ["Ga", 0.4928, 0.9965, 0.5842], ["Ga", 0.6645, 0.3316, 0.5837], ["Ga", 0.8285, 0.6605, 0.5833], ["Ga", 0.8313, 0.1659, 0.5841], ["N", 0.1675, 0.6662, 0.5722], ["N", 0.3293, 0.9975, 0.5701], ["N", 0.1654, 0.1653, 0.5702], ["N", 0.3291, 0.4959, 0.5707], ["N", 0.4974, 0.829, 0.5737], ["N", 0.4987, 0.3318, 0.5715], ["N", 0.6639, 0.6641, 0.5717], ["N", 0.8291, 0.9975, 0.5712], ["N", 0.6626, 0.1626, 0.5722], ["N", 0.8304, 0.4972, 0.5699], ["N", 0.9958, 0.8316, 0.5724], ["N", 0.9952, 0.3307, 0.57], ["Ga", 0.1676, 0.6668, 0.5309], ["Ga", 0.3329, 0.9998, 0.5301], ["Ga", 0.1669, 0.1667, 0.5299], ["Ga", 0.3328, 0.4998, 0.5304], ["Ga", 0.4997, 0.8323, 0.5316], ["Ga", 0.4999, 0.3334, 0.5306], ["Ga", 0.6661, 0.6665, 0.5307], ["Ga", 0.8323, 0.9994, 0.5305], ["Ga", 0.6664, 0.1662, 0.5307], ["Ga", 0.833, 0.4996, 0.5298], ["Ga", 0.9997, 0.8333, 0.5307], ["Ga", 0.9994, 0.3329, 0.5299], ["N", 0.0, 0.5, 0.5173], ["N", 0.1667, 0.8333, 0.5173], ["N", 0.0, 0.0, 0.5173], ["N", 0.1667, 0.3333, 0.5173], ["N", 0.3333, 0.6667, 0.5173], ["N", 0.3333, 0.1667, 0.5173], ["N", 0.5, 0.5, 0.5173], ["N", 0.6667, 0.8333, 0.5173], ["N", 0.5, 0.0, 0.5173], ["N", 0.6667, 0.3333, 0.5173], ["N", 0.8333, 0.6667, 0.5173], ["N", 0.8333, 0.1667, 0.5173], ["Ga", 0.0, 0.5, 0.4765], ["Ga", 0.1667, 0.8333, 0.4765], ["Ga", 0.0, 0.0, 0.4765], ["Ga", 0.1667, 0.3333, 0.4765], ["Ga", 0.3333, 0.6667, 0.4765], ["Ga", 0.3333, 0.1667, 0.4765], ["Ga", 0.5, 0.5, 0.4765], ["Ga", 0.6667, 0.8333, 0.4765], ["Ga", 0.5, 0.0, 0.4765], ["Ga", 0.6667, 0.3333, 0.4765], ["Ga", 0.8333, 0.6667, 0.4765], ["Ga", 0.8333, 0.1667, 0.4765], ["N", 0.1667, 0.6667, 0.4632], ["N", 0.3333, 1.0, 0.4632], ["N", 0.1667, 0.1667, 0.4632], ["N", 0.3333, 0.5, 0.4632], ["N", 0.5, 0.8333, 0.4632], ["N", 0.5, 0.3333, 0.4632], ["N", 0.6667, 0.6667, 0.4632], ["N", 0.8333, 1.0, 0.4632], ["N", 0.6667, 0.1667, 0.4632], ["N", 0.8333, 0.5, 0.4632], ["N", 0.0, 0.8333, 0.4632], ["N", 1.0, 0.3333, 0.4632], ["Ga", 0.1667, 0.6667, 0.4224], ["Ga", 0.3333, 1.0, 0.4224], ["Ga", 0.1667, 0.1667, 0.4224], ["Ga", 0.3333, 0.5, 0.4224], ["Ga", 0.5, 0.8333, 0.4224], ["Ga", 0.5, 0.3333, 0.4224], ["Ga", 0.6667, 0.6667, 0.4224], ["Ga", 0.8333, 1.0, 0.4224], ["Ga", 0.6667, 0.1667, 0.4224], ["Ga", 0.8333, 0.5, 0.4224], ["Ga", 0.0, 0.8333, 0.4224], ["Ga", 1.0, 0.3333, 0.4224], ["N", 0.0, 0.5, 0.4091], ["N", 0.1667, 0.8333, 0.4091], ["N", 0.0, 0.0, 0.4091], ["N", 0.1667, 0.3333, 0.4091], ["N", 0.3333, 0.6667, 0.4091], ["N", 0.3333, 0.1667, 0.4091], ["N", 0.5, 0.5, 0.4091], ["N", 0.6667, 0.8333, 0.4091], ["N", 0.5, 0.0, 0.4091], ["N", 0.6667, 0.3333, 0.4091], ["N", 0.8333, 0.6667, 0.4091], ["N", 0.8333, 0.1667, 0.4091], ["Ga", 0.0, 0.5, 0.3683], ["Ga", 0.1667, 0.8333, 0.3683], ["Ga", 0.0, 0.0, 0.3683], ["Ga", 0.1667, 0.3333, 0.3683], ["Ga", 0.3333, 0.6667, 0.3683], ["Ga", 0.3333, 0.1667, 0.3683], ["Ga", 0.5, 0.5, 0.3683], ["Ga", 0.6667, 0.8333, 0.3683], ["Ga", 0.5, 0.0, 0.3683], ["Ga", 0.6667, 0.3333, 0.3683], ["Ga", 0.8333, 0.6667, 0.3683], ["Ga", 0.8333, 0.1667, 0.3683], ["N", 0.1667, 0.6667, 0.3549], ["N", 0.3333, 1.0, 0.3549], ["N", 0.1667, 0.1667, 0.3549], ["N", 0.3333, 0.5, 0.3549], ["N", 0.5, 0.8333, 0.3549], ["N", 0.5, 0.3333, 0.3549], ["N", 0.6667, 0.6667, 0.3549], ["N", 0.8333, 1.0, 0.3549], ["N", 0.6667, 0.1667, 0.3549], ["N", 0.8333, 0.5, 0.3549], ["N", 0.0, 0.8333, 0.3549], ["N", 1.0, 0.3333, 0.3549], ["H", 0.3333, 1.0, 0.3337], ["H", 0.1667, 0.1667, 0.3337], ["H", 0.3333, 0.5, 0.3337], ["H", 0.5, 0.8333, 0.3337], ["H", 0.6667, 0.6667, 0.3337], ["H", 0.6667, 0.1667, 0.3337], ["H", 0.8333, 0.5, 0.3337], ["H", 0.0, 0.8333, 0.3337], ["H", 1.0, 0.3333, 0.3337], ["Ga", 0.0064, 0.4985, 0.9985], ["Ga", 0.1876, 0.8395, 0.9972], ["Ga", 0.0006, 0.9992, 0.9967], ["Ga", 0.1648, 0.327, 0.0009], ["Ga", 0.3333, 0.6667, 0.0004], ["Ga", 0.3352, 0.1699, 0.9987], ["Ga", 0.5012, 0.4999, 0.0026], ["Ga", 0.6668, 0.8304, 0.0015], ["Ga", 0.4916, 0.9914, 0.0105], ["Ga", 0.6691, 0.3401, 0.0004], ["Ga", 0.839, 0.6709, 0.9975], ["Ga", 0.8254, 0.158, 0.9978], ["N", 0.1687, 0.6664, 0.013], ["N", 0.3326, 0.0063, 0.0158], ["N", 0.1666, 0.1633, 0.0129], ["N", 0.3313, 0.4996, 0.0138], ["N", 0.4984, 0.8272, 0.015], ["N", 0.5, 0.3338, 0.014], ["N", 0.6721, 0.6668, 0.0139], ["N", 0.8329, 0.9969, 0.0129], ["N", 0.6624, 0.1652, 0.0137], ["N", 0.8412, 0.504, 0.0117], ["N", 0.0116, 0.8352, 0.0101], ["N", 0.9939, 0.326, 0.0121], ["Ga", 0.1665, 0.667, 0.0538], ["Ga", 0.33, 0.0008, 0.0558], ["Ga", 0.1663, 0.1655, 0.0536], ["Ga", 0.3327, 0.4996, 0.0544], ["Ga", 0.4999, 0.8299, 0.056], ["Ga", 0.4994, 0.3324, 0.0544], ["Ga", 0.6684, 0.6666, 0.0544], ["Ga", 0.8345, 0.0004, 0.0536], ["Ga", 0.6692, 0.1694, 0.0548], ["Ga", 0.8353, 0.5018, 0.0533], ["Ga", 0.0019, 0.8341, 0.0523], ["Ga", 0.9989, 0.3324, 0.0534], ["N", 0.0, 0.5, 0.0675], ["N", 0.1667, 0.8333, 0.0675], ["N", 0.0, 0.0, 0.0675], ["N", 0.1667, 0.3333, 0.0675], ["N", 0.3333, 0.6667, 0.0675], ["N", 0.3333, 0.1667, 0.0675], ["N", 0.5, 0.5, 0.0675], ["N", 0.6667, 0.8333, 0.0675], ["N", 0.5, 0.0, 0.0675], ["N", 0.6667, 0.3333, 0.0675], ["N", 0.8333, 0.6667, 0.0675], ["N", 0.8333, 0.1667, 0.0675], ["Ga", 0.0, 0.5, 0.1083], ["Ga", 0.1667, 0.8333, 0.1083], ["Ga", 0.0, 0.0, 0.1083], ["Ga", 0.1667, 0.3333, 0.1083], ["Ga", 0.3333, 0.6667, 0.1083], ["Ga", 0.3333, 0.1667, 0.1083], ["Ga", 0.5, 0.5, 0.1083], ["Ga", 0.6667, 0.8333, 0.1083], ["Ga", 0.5, 0.0, 0.1083], ["Ga", 0.6667, 0.3333, 0.1083], ["Ga", 0.8333, 0.6667, 0.1083], ["Ga", 0.8333, 0.1667, 0.1083], ["N", 0.1667, 0.6667, 0.1216], ["N", 0.3333, 1.0, 0.1216], ["N", 0.1667, 0.1667, 0.1216], ["N", 0.3333, 0.5, 0.1216], ["N", 0.5, 0.8333, 0.1216], ["N", 0.5, 0.3333, 0.1216], ["N", 0.6667, 0.6667, 0.1216], ["N", 0.8333, 1.0, 0.1216], ["N", 0.6667, 0.1667, 0.1216], ["N", 0.8333, 0.5, 0.1216], ["N", 0.0, 0.8333, 0.1216], ["N", 1.0, 0.3333, 0.1216], ["Ga", 0.1667, 0.6667, 0.1624], ["Ga", 0.3333, 1.0, 0.1624], ["Ga", 0.1667, 0.1667, 0.1624], ["Ga", 0.3333, 0.5, 0.1624], ["Ga", 0.5, 0.8333, 0.1624], ["Ga", 0.5, 0.3333, 0.1624], ["Ga", 0.6667, 0.6667, 0.1624], ["Ga", 0.8333, 1.0, 0.1624], ["Ga", 0.6667, 0.1667, 0.1624], ["Ga", 0.8333, 0.5, 0.1624], ["Ga", 0.0, 0.8333, 0.1624], ["Ga", 1.0, 0.3333, 0.1624], ["N", 0.0, 0.5, 0.1757], ["N", 0.1667, 0.8333, 0.1757], ["N", 0.0, 0.0, 0.1757], ["N", 0.1667, 0.3333, 0.1757], ["N", 0.3333, 0.6667, 0.1757], ["N", 0.3333, 0.1667, 0.1757], ["N", 0.5, 0.5, 0.1757], ["N", 0.6667, 0.8333, 0.1757], ["N", 0.5, 0.0, 0.1757], ["N", 0.6667, 0.3333, 0.1757], ["N", 0.8333, 0.6667, 0.1757], ["N", 0.8333, 0.1667, 0.1757], ["Ga", 0.0, 0.5, 0.2165], ["Ga", 0.1667, 0.8333, 0.2165], ["Ga", 0.0, 0.0, 0.2165], ["Ga", 0.1667, 0.3333, 0.2165], ["Ga", 0.3333, 0.6667, 0.2165], ["Ga", 0.3333, 0.1667, 0.2165], ["Ga", 0.5, 0.5, 0.2165], ["Ga", 0.6667, 0.8333, 0.2165], ["Ga", 0.5, 0.0, 0.2165], ["Ga", 0.6667, 0.3333, 0.2165], ["Ga", 0.8333, 0.6667, 0.2165], ["Ga", 0.8333, 0.1667, 0.2165], ["N", 0.1667, 0.6667, 0.2299], ["N", 0.3333, 1.0, 0.2299], ["N", 0.1667, 0.1667, 0.2299], ["N", 0.3333, 0.5, 0.2299], ["N", 0.5, 0.8333, 0.2299], ["N", 0.5, 0.3333, 0.2299], ["N", 0.6667, 0.6667, 0.2299], ["N", 0.8333, 1.0, 0.2299], ["N", 0.6667, 0.1667, 0.2299], ["N", 0.8333, 0.5, 0.2299], ["N", 0.0, 0.8333, 0.2299], ["N", 1.0, 0.3333, 0.2299], ["H", 0.3333, 1.0, 0.2511], ["H", 0.1667, 0.1667, 0.2511], ["H", 0.3333, 0.5, 0.2511], ["H", 0.5, 0.8333, 0.2511], ["H", 0.6667, 0.6667, 0.2511], ["H", 0.6667, 0.1667, 0.2511], ["H", 0.8333, 0.5, 0.2511], ["H", 0.0, 0.8333, 0.2511], ["H", 1.0, 0.3333, 0.2511], ["O", 0.1784, 0.8624, 0.6229], ["Si", 0.3895, 0.5367, 0.6419], ["O", 0.5392, 0.0941, 0.8602], ["O", 0.093, 0.9826, 0.8107], ["O", 0.9002, 0.1046, 0.718], ["O", 0.3388, 0.5065, 0.8709], ["O", 0.0711, 0.3291, 0.869], ["O", 0.8454, 0.1599, 0.6234], ["O", 0.1431, 0.3349, 0.7087], ["O", 0.7552, 0.813, 0.6766], ["O", 0.0189, 0.7964, 0.6938], ["O", 0.3595, 0.3102, 0.8434], ["O", 0.2149, 0.4172, 0.7819], ["La", 0.5404, 0.1041, 0.952], ["O", 0.8152, 0.6775, 0.9596], ["Si", 0.9893, 0.0073, 0.831], ["O", 0.8252, 0.9144, 0.7588], ["O", 0.4944, 0.6685, 0.663], ["Si", 0.3849, 0.0766, 0.7767], ["O", 0.9881, 0.1548, 0.667], ["O", 0.6112, 0.8013, 0.9641], ["Si", 0.1833, 0.4727, 0.9496], ["O", 0.9126, 0.5475, 0.7828], ["O", 0.3186, 0.8666, 0.9683], ["Si", 0.9907, 0.2285, 0.6967], ["Si", 0.9035, 0.728, 0.9306], ["La", 0.6595, 0.1581, 0.6583], ["O", 0.2699, 0.7987, 0.8372], ["O", 0.4774, 0.4936, 0.622], ["O", 0.1693, 0.61, 0.8758], ["O", 0.2921, 0.4174, 0.6638], ["La", 0.5925, 0.4325, 0.9261], ["La", 0.7473, 0.0894, 0.8236], ["O", 0.2231, 0.5859, 0.7456], ["La", 0.2354, 0.2353, 0.8009], ["O", 0.5314, 0.9194, 0.8129], ["O", 0.4525, 0.1985, 0.7998], ["Si", 0.5382, 0.0214, 0.726], ["O", 0.8229, 0.0875, 0.8697], ["La", 0.9427, 0.8355, 0.6525], ["O", 0.1776, 0.3372, 0.9621], ["Si", 0.1889, 0.4756, 0.8822], ["O", 0.3942, 0.8918, 0.7136], ["La", 0.1722, 0.0859, 0.926], ["O", 0.7788, 0.5474, 0.8287], ["O", 0.61, 0.1416, 0.7026], ["Si", 0.9535, 0.704, 0.7225], ["Si", 0.5094, 0.6511, 0.9493], ["O", 0.9857, 0.0091, 0.9594], ["Si", 0.8084, 0.0425, 0.7474], ["O", 0.0645, 0.8058, 0.7456], ["Si", 0.9856, 0.1616, 0.8776], ["O", 0.5646, 0.2138, 0.9087], ["O", 0.5708, 0.4753, 0.8732], ["Si", 0.3657, 0.8316, 0.8092], ["O", 0.6962, 0.3503, 0.6226], ["O", 0.124, 0.3038, 0.62], ["O", 0.827, 0.589, 0.9105], ["O", 0.0738, 0.5161, 0.9614], ["La", 0.7866, 0.9757, 0.9288], ["O", 0.9957, 0.0288, 0.6222], ["O", 0.3211, 0.9882, 0.9002], ["O", 0.3224, 0.9893, 0.6665], ["Si", 0.1225, 0.6825, 0.8506], ["La", 0.2521, 0.7754, 0.9226], ["O", 0.0303, 0.5534, 0.8293], ["La", 0.9207, 0.7911, 0.7829], ["O", 0.0713, 0.8009, 0.9353], ["O", 0.3461, 0.1552, 0.9608], ["O", 0.4628, 0.0065, 0.6225], ["O", 0.117, 0.5863, 0.6755], ["O", 0.0061, 0.151, 0.9104], ["Si", 0.9654, 0.4916, 0.6873], ["O", 0.3224, 0.6204, 0.6248], ["O", 0.531, 0.9626, 0.9116], ["Si", 0.2972, 0.3621, 0.6958], ["O", 0.3452, 0.3047, 0.9011], ["La", 0.5749, 0.3005, 0.8405], ["O", 0.8443, 0.1743, 0.7667], ["O", 0.6959, 0.8215, 0.624], ["O", 0.7608, 0.1151, 0.9619], ["O", 0.3141, 0.6791, 0.7959], ["Si", 0.3981, 0.3971, 0.873], ["La", 0.8037, 0.6982, 0.8685], ["Si", 0.994, 0.1703, 0.6332], ["O", 0.3425, 0.622, 0.9574], ["O", 0.5966, 0.9287, 0.6631], ["O", 0.8836, 0.8411, 0.9116], ["La", 0.3278, 0.7714, 0.6714], ["O", 0.3175, 0.919, 0.7886], ["La", 0.6058, 0.693, 0.7262], ["O", 0.5527, 0.6532, 0.918], ["Si", 0.3185, 0.5806, 0.771], ["O", 0.3233, 0.145, 0.6215], ["O", 0.6586, 0.3359, 0.9626], ["Si", 0.6414, 0.8145, 0.6558], ["Si", 0.4895, 0.0619, 0.8922], ["O", 0.4315, 0.482, 0.711], ["O", 0.7894, 0.3226, 0.8176], ["O", 0.9842, 0.1372, 0.8159], ["Si", 0.8395, 0.4916, 0.6324], ["O", 0.2768, 0.2071, 0.696], ["O", 0.9149, 0.3233, 0.6906], ["Si", 0.8763, 0.4922, 0.8149], ["O", 0.03, 0.7425, 0.863], ["O", 0.5028, 0.5158, 0.9643], ["La", 0.0121, 0.4255, 0.7608], ["O", 0.6418, 0.9624, 0.736], ["O", 0.0508, 0.0697, 0.8624], ["La", 0.244, 0.0114, 0.716], ["O", 0.1862, 0.4817, 0.9161], ["O", 0.8006, 0.6677, 0.7329], ["O", 0.4768, 0.6219, 0.7643], ["O", 0.4903, 0.0887, 0.7511], ["O", 0.8365, 0.6334, 0.6227], ["O", 0.8413, 0.8622, 0.8302], ["O", 0.9757, 0.4944, 0.6205], ["Si", 0.3195, 0.008, 0.6334], ["O", 0.8421, 0.4854, 0.6665], ["O", 0.9483, 0.5494, 0.7177], ["O", 0.2669, 0.1022, 0.7616]]}, "structure_after_r2scan": {"lattice_angstrom": [[9.567, 5.524, 0.0], [-9.567, 5.524, 0.0], [0.0, 0.0, 47.978]], "sites_fractional": [["Ga", 0.9996, 0.4967, 0.5835], ["Ga", 0.1653, 0.8317, 0.5847], ["Ga", 0.9993, 0.003, 0.5841], ["Ga", 0.1637, 0.3307, 0.5833], ["Ga", 0.3305, 0.6586, 0.5864], ["Ga", 0.3317, 0.163, 0.5857], ["Ga", 0.4957, 0.4965, 0.5851], ["Ga", 0.6668, 0.8316, 0.5861], ["Ga", 0.4941, 0.9949, 0.5838], ["Ga", 0.6652, 0.3312, 0.5845], ["Ga", 0.8291, 0.6599, 0.5837], ["Ga", 0.8324, 0.1661, 0.5848], ["N", 0.1676, 0.6659, 0.5722], ["N", 0.33, 0.9968, 0.5703], ["N", 0.1678, 0.1645, 0.571], ["N", 0.3303, 0.4957, 0.5706], ["N", 0.4982, 0.8285, 0.5728], ["N", 0.4985, 0.3304, 0.5723], ["N", 0.6647, 0.6642, 0.572], ["N", 0.8307, 0.9985, 0.5714], ["N", 0.6641, 0.1631, 0.5723], ["N", 0.831, 0.4967, 0.5702], ["N", 0.9963, 0.8318, 0.5727], ["N", 0.9963, 0.3304, 0.5702], ["Ga", 0.1676, 0.6668, 0.5311], ["Ga", 0.3329, 0.0001, 0.5304], ["Ga", 0.1675, 0.1666, 0.5306], ["Ga", 0.333, 0.4997, 0.5306], ["Ga", 0.4997, 0.8322, 0.5314], ["Ga", 0.4995, 0.3329, 0.5312], ["Ga", 0.6661, 0.6664, 0.5311], ["Ga", 0.8327, 0.9997, 0.5308], ["Ga", 0.6667, 0.1664, 0.531], ["Ga", 0.833, 0.4995, 0.5301], ["Ga", 0.9997, 0.8334, 0.531], ["Ga", 0.9994, 0.3329, 0.5302], ["N", 0.0, 0.5, 0.5173], ["N", 0.1667, 0.8333, 0.5173], ["N", 0.0, 0.0, 0.5173], ["N", 0.1667, 0.3333, 0.5173], ["N", 0.3333, 0.6667, 0.5173], ["N", 0.3333, 0.1667, 0.5173], ["N", 0.5, 0.5, 0.5173], ["N", 0.6667, 0.8333, 0.5173], ["N", 0.5, 0.0, 0.5173], ["N", 0.6667, 0.3333, 0.5173], ["N", 0.8333, 0.6667, 0.5173], ["N", 0.8333, 0.1667, 0.5173], ["Ga", 0.0, 0.5, 0.4765], ["Ga", 0.1667, 0.8333, 0.4765], ["Ga", 0.0, 0.0, 0.4765], ["Ga", 0.1667, 0.3333, 0.4765], ["Ga", 0.3333, 0.6667, 0.4765], ["Ga", 0.3333, 0.1667, 0.4765], ["Ga", 0.5, 0.5, 0.4765], ["Ga", 0.6667, 0.8333, 0.4765], ["Ga", 0.5, 0.0, 0.4765], ["Ga", 0.6667, 0.3333, 0.4765], ["Ga", 0.8333, 0.6667, 0.4765], ["Ga", 0.8333, 0.1667, 0.4765], ["N", 0.1667, 0.6667, 0.4632], ["N", 0.3333, 1.0, 0.4632], ["N", 0.1667, 0.1667, 0.4632], ["N", 0.3333, 0.5, 0.4632], ["N", 0.5, 0.8333, 0.4632], ["N", 0.5, 0.3333, 0.4632], ["N", 0.6667, 0.6667, 0.4632], ["N", 0.8333, 1.0, 0.4632], ["N", 0.6667, 0.1667, 0.4632], ["N", 0.8333, 0.5, 0.4632], ["N", 0.0, 0.8333, 0.4632], ["N", 1.0, 0.3333, 0.4632], ["Ga", 0.1667, 0.6667, 0.4224], ["Ga", 0.3333, 1.0, 0.4224], ["Ga", 0.1667, 0.1667, 0.4224], ["Ga", 0.3333, 0.5, 0.4224], ["Ga", 0.5, 0.8333, 0.4224], ["Ga", 0.5, 0.3333, 0.4224], ["Ga", 0.6667, 0.6667, 0.4224], ["Ga", 0.8333, 1.0, 0.4224], ["Ga", 0.6667, 0.1667, 0.4224], ["Ga", 0.8333, 0.5, 0.4224], ["Ga", 0.0, 0.8333, 0.4224], ["Ga", 1.0, 0.3333, 0.4224], ["N", 0.0, 0.5, 0.4091], ["N", 0.1667, 0.8333, 0.4091], ["N", 0.0, 0.0, 0.4091], ["N", 0.1667, 0.3333, 0.4091], ["N", 0.3333, 0.6667, 0.4091], ["N", 0.3333, 0.1667, 0.4091], ["N", 0.5, 0.5, 0.4091], ["N", 0.6667, 0.8333, 0.4091], ["N", 0.5, 0.0, 0.4091], ["N", 0.6667, 0.3333, 0.4091], ["N", 0.8333, 0.6667, 0.4091], ["N", 0.8333, 0.1667, 0.4091], ["Ga", 0.0, 0.5, 0.3683], ["Ga", 0.1667, 0.8333, 0.3683], ["Ga", 0.0, 0.0, 0.3683], ["Ga", 0.1667, 0.3333, 0.3683], ["Ga", 0.3333, 0.6667, 0.3683], ["Ga", 0.3333, 0.1667, 0.3683], ["Ga", 0.5, 0.5, 0.3683], ["Ga", 0.6667, 0.8333, 0.3683], ["Ga", 0.5, 0.0, 0.3683], ["Ga", 0.6667, 0.3333, 0.3683], ["Ga", 0.8333, 0.6667, 0.3683], ["Ga", 0.8333, 0.1667, 0.3683], ["N", 0.1667, 0.6667, 0.3549], ["N", 0.3333, 1.0, 0.3549], ["N", 0.1667, 0.1667, 0.3549], ["N", 0.3333, 0.5, 0.3549], ["N", 0.5, 0.8333, 0.3549], ["N", 0.5, 0.3333, 0.3549], ["N", 0.6667, 0.6667, 0.3549], ["N", 0.8333, 1.0, 0.3549], ["N", 0.6667, 0.1667, 0.3549], ["N", 0.8333, 0.5, 0.3549], ["N", 0.0, 0.8333, 0.3549], ["N", 1.0, 0.3333, 0.3549], ["H", 0.3333, 1.0, 0.3337], ["H", 0.1667, 0.1667, 0.3337], ["H", 0.3333, 0.5, 0.3337], ["H", 0.5, 0.8333, 0.3337], ["H", 0.6667, 0.6667, 0.3337], ["H", 0.6667, 0.1667, 0.3337], ["H", 0.8333, 0.5, 0.3337], ["H", 0.0, 0.8333, 0.3337], ["H", 1.0, 0.3333, 0.3337], ["Ga", 0.0089, 0.5028, 0.9987], ["Ga", 0.1886, 0.8449, 0.9986], ["Ga", 0.0034, 0.0046, 0.9967], ["Ga", 0.1667, 0.3309, 0.0003], ["Ga", 0.3373, 0.6693, 0.0012], ["Ga", 0.3373, 0.1726, 0.9988], ["Ga", 0.5035, 0.5036, 0.0022], ["Ga", 0.6694, 0.8347, 0.002], ["Ga", 0.4806, 0.9836, 0.0043], ["Ga", 0.6709, 0.3444, 0.0003], ["Ga", 0.841, 0.6745, 0.9972], ["Ga", 0.8256, 0.1614, 0.9979], ["N", 0.1724, 0.6717, 0.013], ["N", 0.3319, 0.0097, 0.0164], ["N", 0.1692, 0.1684, 0.0128], ["N", 0.3332, 0.5014, 0.014], ["N", 0.5008, 0.8297, 0.0154], ["N", 0.5021, 0.3381, 0.014], ["N", 0.6748, 0.6701, 0.0139], ["N", 0.8356, 0.0014, 0.013], ["N", 0.6567, 0.1631, 0.0121], ["N", 0.8438, 0.5079, 0.0118], ["N", 0.0118, 0.8386, 0.0104], ["N", 0.9959, 0.3298, 0.0121], ["Ga", 0.1671, 0.6678, 0.0539], ["Ga", 0.3319, 0.0014, 0.0556], ["Ga", 0.167, 0.1663, 0.0534], ["Ga", 0.333, 0.4997, 0.0544], ["Ga", 0.5002, 0.8323, 0.0555], ["Ga", 0.4994, 0.3328, 0.0542], ["Ga", 0.6686, 0.6671, 0.0542], ["Ga", 0.8347, 0.001, 0.0536], ["Ga", 0.6658, 0.1667, 0.0534], ["Ga", 0.8354, 0.5022, 0.0532], ["Ga", 0.002, 0.8347, 0.0523], ["Ga", 0.999, 0.3325, 0.0533], ["N", 0.0, 0.5, 0.0675], ["N", 0.1667, 0.8333, 0.0675], ["N", 0.0, 0.0, 0.0675], ["N", 0.1667, 0.3333, 0.0675], ["N", 0.3333, 0.6667, 0.0675], ["N", 0.3333, 0.1667, 0.0675], ["N", 0.5, 0.5, 0.0675], ["N", 0.6667, 0.8333, 0.0675], ["N", 0.5, 0.0, 0.0675], ["N", 0.6667, 0.3333, 0.0675], ["N", 0.8333, 0.6667, 0.0675], ["N", 0.8333, 0.1667, 0.0675], ["Ga", 0.0, 0.5, 0.1083], ["Ga", 0.1667, 0.8333, 0.1083], ["Ga", 0.0, 0.0, 0.1083], ["Ga", 0.1667, 0.3333, 0.1083], ["Ga", 0.3333, 0.6667, 0.1083], ["Ga", 0.3333, 0.1667, 0.1083], ["Ga", 0.5, 0.5, 0.1083], ["Ga", 0.6667, 0.8333, 0.1083], ["Ga", 0.5, 0.0, 0.1083], ["Ga", 0.6667, 0.3333, 0.1083], ["Ga", 0.8333, 0.6667, 0.1083], ["Ga", 0.8333, 0.1667, 0.1083], ["N", 0.1667, 0.6667, 0.1216], ["N", 0.3333, 1.0, 0.1216], ["N", 0.1667, 0.1667, 0.1216], ["N", 0.3333, 0.5, 0.1216], ["N", 0.5, 0.8333, 0.1216], ["N", 0.5, 0.3333, 0.1216], ["N", 0.6667, 0.6667, 0.1216], ["N", 0.8333, 1.0, 0.1216], ["N", 0.6667, 0.1667, 0.1216], ["N", 0.8333, 0.5, 0.1216], ["N", 0.0, 0.8333, 0.1216], ["N", 1.0, 0.3333, 0.1216], ["Ga", 0.1667, 0.6667, 0.1624], ["Ga", 0.3333, 1.0, 0.1624], ["Ga", 0.1667, 0.1667, 0.1624], ["Ga", 0.3333, 0.5, 0.1624], ["Ga", 0.5, 0.8333, 0.1624], ["Ga", 0.5, 0.3333, 0.1624], ["Ga", 0.6667, 0.6667, 0.1624], ["Ga", 0.8333, 1.0, 0.1624], ["Ga", 0.6667, 0.1667, 0.1624], ["Ga", 0.8333, 0.5, 0.1624], ["Ga", 0.0, 0.8333, 0.1624], ["Ga", 1.0, 0.3333, 0.1624], ["N", 0.0, 0.5, 0.1757], ["N", 0.1667, 0.8333, 0.1757], ["N", 0.0, 0.0, 0.1757], ["N", 0.1667, 0.3333, 0.1757], ["N", 0.3333, 0.6667, 0.1757], ["N", 0.3333, 0.1667, 0.1757], ["N", 0.5, 0.5, 0.1757], ["N", 0.6667, 0.8333, 0.1757], ["N", 0.5, 0.0, 0.1757], ["N", 0.6667, 0.3333, 0.1757], ["N", 0.8333, 0.6667, 0.1757], ["N", 0.8333, 0.1667, 0.1757], ["Ga", 0.0, 0.5, 0.2165], ["Ga", 0.1667, 0.8333, 0.2165], ["Ga", 0.0, 0.0, 0.2165], ["Ga", 0.1667, 0.3333, 0.2165], ["Ga", 0.3333, 0.6667, 0.2165], ["Ga", 0.3333, 0.1667, 0.2165], ["Ga", 0.5, 0.5, 0.2165], ["Ga", 0.6667, 0.8333, 0.2165], ["Ga", 0.5, 0.0, 0.2165], ["Ga", 0.6667, 0.3333, 0.2165], ["Ga", 0.8333, 0.6667, 0.2165], ["Ga", 0.8333, 0.1667, 0.2165], ["N", 0.1667, 0.6667, 0.2299], ["N", 0.3333, 1.0, 0.2299], ["N", 0.1667, 0.1667, 0.2299], ["N", 0.3333, 0.5, 0.2299], ["N", 0.5, 0.8333, 0.2299], ["N", 0.5, 0.3333, 0.2299], ["N", 0.6667, 0.6667, 0.2299], ["N", 0.8333, 1.0, 0.2299], ["N", 0.6667, 0.1667, 0.2299], ["N", 0.8333, 0.5, 0.2299], ["N", 0.0, 0.8333, 0.2299], ["N", 1.0, 0.3333, 0.2299], ["H", 0.3333, 1.0, 0.2511], ["H", 0.1667, 0.1667, 0.2511], ["H", 0.3333, 0.5, 0.2511], ["H", 0.5, 0.8333, 0.2511], ["H", 0.6667, 0.6667, 0.2511], ["H", 0.6667, 0.1667, 0.2511], ["H", 0.8333, 0.5, 0.2511], ["H", 0.0, 0.8333, 0.2511], ["H", 1.0, 0.3333, 0.2511], ["O", 0.176, 0.8593, 0.6232], ["Si", 0.3943, 0.5464, 0.6415], ["O", 0.5597, 0.1141, 0.8582], ["O", 0.1232, 0.0267, 0.811], ["O", 0.9195, 0.1163, 0.7182], ["O", 0.3514, 0.5329, 0.8709], ["O", 0.0797, 0.3553, 0.8712], ["O", 0.8466, 0.1622, 0.6241], ["O", 0.164, 0.3384, 0.71], ["O", 0.7651, 0.8114, 0.6752], ["O", 0.0301, 0.8201, 0.6958], ["O", 0.3743, 0.3403, 0.8428], ["O", 0.2344, 0.4572, 0.7751], ["La", 0.5627, 0.133, 0.9495], ["O", 0.8307, 0.6908, 0.9591], ["Si", 0.0191, 0.0468, 0.832], ["O", 0.8565, 0.9452, 0.7615], ["O", 0.5008, 0.6751, 0.6631], ["Si", 0.4164, 0.1202, 0.7769], ["O", 0.9969, 0.1701, 0.6674], ["O", 0.6236, 0.8149, 0.9644], ["Si", 0.1929, 0.4884, 0.9498], ["O", 0.9361, 0.555, 0.7826], ["O", 0.3583, 0.8947, 0.9709], ["Si", 0.0095, 0.2432, 0.6974], ["Si", 0.9242, 0.7463, 0.9306], ["La", 0.6429, 0.1471, 0.6591], ["O", 0.2906, 0.8088, 0.8344], ["O", 0.4801, 0.4956, 0.6226], ["O", 0.1875, 0.6401, 0.8767], ["O", 0.2963, 0.4332, 0.6645], ["La", 0.6108, 0.4604, 0.9244], ["La", 0.7582, 0.1037, 0.8261], ["O", 0.2702, 0.6278, 0.7346], ["La", 0.2578, 0.2753, 0.7986], ["O", 0.5505, 0.9288, 0.8117], ["O", 0.4717, 0.2442, 0.7997], ["Si", 0.5709, 0.0612, 0.7298], ["O", 0.8379, 0.1048, 0.8726], ["La", 0.9579, 0.8356, 0.6524], ["O", 0.1878, 0.3518, 0.9619], ["Si", 0.2027, 0.5023, 0.8827], ["O", 0.418, 0.9342, 0.7203], ["La", 0.1852, 0.1056, 0.9255], ["O", 0.8043, 0.5736, 0.8274], ["O", 0.6386, 0.1703, 0.7044], ["Si", 0.975, 0.7264, 0.7244], ["Si", 0.5184, 0.6657, 0.9497], ["O", 0.9986, 0.0237, 0.9596], ["Si", 0.835, 0.0673, 0.7484], ["O", 0.0915, 0.8239, 0.7469], ["Si", 0.0025, 0.1878, 0.8792], ["O", 0.5847, 0.2411, 0.9055], ["O", 0.5875, 0.506, 0.8724], ["Si", 0.3865, 0.857, 0.8061], ["O", 0.6966, 0.349, 0.6234], ["O", 0.1274, 0.305, 0.6203], ["O", 0.8484, 0.6114, 0.9095], ["O", 0.0796, 0.5248, 0.9622], ["La", 0.8002, 0.9925, 0.9278], ["O", 0.9958, 0.0296, 0.6233], ["O", 0.3448, 0.0098, 0.8999], ["O", 0.3386, 0.978, 0.6678], ["Si", 0.1439, 0.7047, 0.8493], ["La", 0.2788, 0.8009, 0.9221], ["O", 0.0458, 0.5667, 0.8307], ["La", 0.9515, 0.8228, 0.7848], ["O", 0.0918, 0.8148, 0.9367], ["O", 0.3514, 0.1603, 0.961], ["O", 0.4665, 0.9953, 0.6221], ["O", 0.1238, 0.6094, 0.6749], ["O", 0.0237, 0.1769, 0.9121], ["Si", 0.9755, 0.507, 0.6875], ["O", 0.3257, 0.6229, 0.6238], ["O", 0.5564, 0.9894, 0.9101], ["Si", 0.3171, 0.3762, 0.695], ["O", 0.3645, 0.3333, 0.9007], ["La", 0.592, 0.3286, 0.8408], ["O", 0.8808, 0.2077, 0.766], ["O", 0.691, 0.8332, 0.624], ["O", 0.7716, 0.1281, 0.9614], ["O", 0.3251, 0.717, 0.7871], ["Si", 0.4137, 0.4254, 0.8724], ["La", 0.8323, 0.725, 0.8669], ["Si", 0.9956, 0.1735, 0.6337], ["O", 0.3517, 0.6356, 0.9589], ["O", 0.6091, 0.9322, 0.6692], ["O", 0.9076, 0.8629, 0.9119], ["La", 0.3412, 0.7477, 0.6899], ["O", 0.3494, 0.9654, 0.79], ["La", 0.6353, 0.706, 0.7251], ["O", 0.5587, 0.6704, 0.9182], ["Si", 0.3431, 0.6193, 0.764], ["O", 0.3312, 0.1346, 0.6235], ["O", 0.6684, 0.3588, 0.9625], ["Si", 0.6482, 0.8209, 0.6564], ["Si", 0.5123, 0.0855, 0.8903], ["O", 0.4496, 0.4994, 0.7104], ["O", 0.8001, 0.3384, 0.8198], ["O", 0.0088, 0.1765, 0.8186], ["Si", 0.8404, 0.4897, 0.6329], ["O", 0.3093, 0.2275, 0.6931], ["O", 0.9436, 0.3483, 0.6951], ["Si", 0.8954, 0.5063, 0.8148], ["O", 0.0581, 0.7755, 0.8603], ["O", 0.514, 0.5302, 0.9642], ["La", 0.0278, 0.444, 0.7566], ["O", 0.6671, 0.9922, 0.739], ["O", 0.0741, 0.1016, 0.8643], ["La", 0.2613, 0.0321, 0.7157], ["O", 0.204, 0.5106, 0.9167], ["O", 0.8259, 0.69, 0.737], ["O", 0.5029, 0.6567, 0.7621], ["O", 0.5395, 0.1408, 0.7551], ["O", 0.8384, 0.6323, 0.623], ["O", 0.8725, 0.8987, 0.8311], ["O", 0.9753, 0.4904, 0.621], ["Si", 0.3242, 0.9925, 0.6347], ["O", 0.8467, 0.4884, 0.6671], ["O", 0.9626, 0.571, 0.7177], ["O", 0.2964, 0.1366, 0.7601]]}, "definitions": "The barrier for holes is the channel's valence edge less the insulator's, and that for electrons is the insulator's conduction edge less the channel's. By our own rule, the glass's valence edge passes over one filled level for every 20 anions, which in oxides usually puts it 0.2 to 0.7 eV under the highest, and with nitrogen can put it further. Its conduction edge passes over up to as many empty levels that are spread over fewer than ten atoms.", "run_times": ["r²SCAN and HSE06 on the channel's crystal (4 atoms): 11 s on 16 vCPUs (Intel Xeon).", "melt, quench and vibrations of the glass with PET-MAD, 6 runs (112 atoms): 1,949 to 2,708 s each on 4 vCPUs (AMD EPYC).", "r²SCAN relaxation of the glass in the DFT code, 6 runs (112 atoms): 209 to 543 s each on 16 vCPUs (AMD EPYC).", "levels of the glass in the DFT code, once with HSE06 and twice with dielectric-dependent PBE0, 6 runs (112 atoms): 307 to 638 s each on 16 vCPUs (AMD EPYC).", "melt and quench of the insulator on the channel with PET-MAD, 10 runs (289 atoms): 918 to 1,954 s each on 16 vCPUs (AMD EPYC, Intel Xeon).", "r²SCAN relaxation of the stack in the DFT code, 10 runs (379 atoms): 397 to 1,774 s each on 16 vCPUs (AMD EPYC, Intel Xeon)."]}